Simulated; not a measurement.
{"what": "the C 1s, O 1s and Si 2p XPS lines at a defect", "defect": "interstitial C", "place": "2.2 Å into the amorphous SiO₂ from interface 2, the C face, (000-1), of 4H-SiC under SiO₂", "stack": "SiO₂ on the polar faces of 4H-SiC", "series": ["XPS lines: interstitial C in a stack of SiO₂ on the polar faces of 4H-SiC, by its depth at interface 2, the C face, (000-1), of 4H-SiC under SiO₂"], "model": "The clean cell has 282 atoms and is 11.1 × 11.1 Å in the plane. It repeats 15 Å of 4H-SiC and 11 Å of amorphous SiO₂, with no vacuum. In the plane the 4H-SiC has r²SCAN's lattice constant (a = 3.078 Å). The film is one small, fully bonded network of about 2.2 g/cm³, which stands in for the glass. Interface 1 has 11 Si–O bonds to the film, with one C adatom on three Si. Interface 2 has eight C–Si and three C–O bonds to the film. The cell is one of 48 networks that were annealed by switching bonds under a model of springs, with eight H atoms on chosen sorts of site. The learned potential PET-MAD relaxed the lowest, and r²SCAN chose among eight for a low energy, a clean gap, a small field in the channel and a usual density. The cell was aged until 47 anneals and pushes with PET-MAD proposed nothing that r²SCAN put 0.01 eV lower. r²SCAN then relaxed its atoms and its period. A real interface has many local structures, and this is only one.", "method": "XPS binding energies by ΔSCF in VASP 6.6.1, with plane waves to 420 eV and PAW potentials, in the screened hybrid HSE06, the meta-GGA r²SCAN and the GGA PBEsol, each self-consistent. A binding energy is the total energy with one core electron taken from one atom, less the ground state's, with the atoms held. The valence electrons relax about the hole. The hole is spherical and has no spin, and the other core electrons are frozen, so there are no multiplets, spin–orbit splittings, satellites or widths. The structures were relaxed beforehand in our DFT code's HSE06. The runs have the one k-point (¼, ¼, ¼). The electron leaves the cell, and the hole's periodic images are removed by this study's own solution of Komsa and Pasquarello's model, with the layers' calculated optical permittivities. That leaves a lone hole at its nearest interface, with the thick layer on each side going on for ever, and with any layer of under 8.5 Å between them as it is. No layer has free carriers. The defect has the lowest form that a search found near its site, from starts that were built by rule or proposed by learned potentials. It's named as it was built, and its bonds show what it became. Only a few of the added and near atoms have a hole. Most near ones were picked for a bond to an added atom or for the largest change of their potential in our DFT code, so they aren't typical. Each charge has the spin that a search for lower electronic states found in our DFT code, and keeps it with the hole. Of the charges that stayed at the defect, those given are up to three that HSE06 has lowest as the Fermi level crosses the gap of 4H-SiC, with the one at its top, and the neutral one of a bare O vacancy. None under −4 was tried, and those over +4 only for some impurities and added protons. The defect's own images are removed by that model too, with static permittivities, and its cell is lined up with the clean stack at the far atoms. The PAW files are C, H, O and Si_GW. VASP's warning from BRMIX comes once, as a charged cell's run starts from neutral atoms' densities, and is harmless there. Where mixing didn't settle, a run went on by direct minimisation, and any error from FEXCP is that first try's.", "known_errors": "Against measurements, this study's HSE06 values (r²SCAN's at metals) were off on average by 0.32 eV (28.4%) in 55 shifts of atoms at interfaces or defects (with the right sign in 50 of the 51 of 0.3 eV or more), 0.33 eV (12.1%) in 16 shifts between layers (with the right sign in 16 of the 16 of 0.3 eV or more) and 0.42 eV (42% of a typical shift of 1 eV) in 38 lines counted from another element's or from a metal's Fermi level. Our marks are 25% with nine right signs in ten for each of the first two groups, and 0.5 eV for the third. By those, the first misses. Without GeO₂'s values, whose miss led us to change Ge's PAW file, the first group was 0.29 eV (26.6%) off, and the first misses. 49 more measured values have no calculated one. A measured peak's assignment to a bonding is itself often inferred, and some were measured on another shell, as Ga's and Ge's 3d. Of the shifts in the first two groups, O's 12 were 0.50 eV (32.1%) off; Si's 36 were 0.20 eV (10.8%) off. As a test of the frozen core, HSE06's shifts between gas molecules were set against all-electron ΔSCF in PySCF: C 1s was, on average over 6 shifts, 0.09 eV (2%) off, mostly too large; O 1s was, on average over 15 shifts, 0.02 eV (1%) off; Si 2p was, on average over 5 shifts, 0.26 eV (12%) too large. In r²SCAN, a cell of twice the area moved six shifts in three clean stacks by up to 0.04 eV (4% of a shift of 1 eV), and a 4 × 4 mesh of k-points by up to 0.01. A shift between two layers includes this model's interface dipole. Its error can only be judged from the band offsets, which have the functional's own error too. In our DFT code's HSE06 its barrier for holes from 4H-SiC into amorphous SiO₂, at its (0001) face, is 0.64 eV (23%) under the median of 4 laboratories' measurements, which span 1.1 eV. Over this study's defects the size checks average 0.02, 0.03 and 0.07 eV at charges 0, ±1 and ±2 (about 9, 3 and 6% of the initial-state changes), though far-reaching forms have none. At ±3 and ±4, where few have one, the correction for the defect's images averages 0.4 eV (25%). No higher charge has one, so those are the least sure. ", "notes": ["With the defect in charge 0, O228 lies 1.7 Å from its own site in the clean stack.", "An unpaired electron splits the lines of the atoms that it lies on, and the values are of the mean.", "No value is given where it wasn't run, as r²SCAN's hole had drawn electrons into an empty level. That is so in HSE06 for C283 in charge +2, O228 in charge +2 and C283 in charge −1.", "No value is given where the hole pulls an empty level under the filled ones, and draws electrons into it, which sudden photoemission need not do. That is so in r²SCAN and PBEsol for C283 in charge +2, O228 in charge +2, Si196 in charge +2, C283 in charge 0, O228 in charge 0 and C283 in charge −1.", "No value is given where a run didn't converge or gave no result. That is so in HSE06 for C283 in charge 0."], "conventions": "A shift is positive where the binding energy is higher, and counts from a layer's mean line in the clean stack: C 1s and Si 2p from that of the 4H-SiC and O 1s from that of the amorphous SiO₂. A mean line is that of the layer's regular inner atoms, with their mean initial state and the mean screening of up to three of them. A shift's initial-state part is that of the core's Kohn–Sham level in the ground state, and its final-state part is the rest, which comes from how the hole is screened. Each binding energy is calculated as a difference from the same line in a gas, and put on an absolute scale by the measured C 1s at 290.91 eV in CH₄ (as given in Huang, J. Chem. Theory Comput., 20, 7990, 2024), O 1s at 539.9 eV in H₂O (as given in Huang, J. Chem. Theory Comput., 20, 7990, 2024) and Si 2p at 107.3 eV in SiH₄ (as given in Ozaki, arXiv:1607.05544, 2016). A shift uses no measured value. The valence edge of 4H-SiC is its bulk's, at the layer's middle in the clean stack, in each functional's own bands, and a crystal's includes spin–orbit coupling. Its distance from this cell's last filled level is our DFT code's, with r²SCAN's for PBEsol. A measurement from the Fermi level is higher by that level's height over the edge. An IAO charge is an atom's charge in our DFT code's intrinsic atomic orbitals, in HSE06, without the hole. Atoms keep their numbers in the clean stack. A depth counts from the plane that divides two layers, which an interface's own atoms can lie on either side of. Interface 1 is the Si face, (0001), of 4H-SiC under SiO₂. Interface 2 is the C face, (000-1), of 4H-SiC under SiO₂. Added atoms follow the last. A change is an atom's binding energy with the defect, less its own in the clean stack. Places in Å count from the defect's centre, with z across the layers. A size check is what a cell of twice the area, relaxed again, would add to a line's initial-state part, going by the potential at that atom in our DFT code's HSE06. The values don't include it.", "mean_lines_of_the_clean_stack": [{"line": "Si 2p", "layer": "4H-SiC", "inner_atoms": 60, "of_which_a_hole_counts_in_the_mean": 1, "shift_eV": "the zero", "Si 2p binding energy from the valence edge of 4H-SiC, eV": {"HSE06": 99.22, "r²SCAN": 99.57, "PBEsol": 99.78}, "standard_deviation_of_their_initial_state_shifts_in_PBEsol_eV": 0.14, "slope_of_the_layer's_initial_state_shifts_along_z_in_PBEsol_eV_per_nm": -0.16, "part of the line that is screening by the other layers, in the continuum model, eV": 0.04}, {"line": "C 1s", "layer": "4H-SiC", "inner_atoms": 60, "of_which_a_hole_counts_in_the_mean": 1, "shift_eV": "the zero", "C 1s binding energy from the valence edge of 4H-SiC, eV": {"HSE06": 281.51, "r²SCAN": 281.81, "PBEsol": 282.26}, "standard_deviation_of_their_initial_state_shifts_in_PBEsol_eV": 0.1, "slope_of_the_layer's_initial_state_shifts_along_z_in_PBEsol_eV_per_nm": -0.16, "part of the line that is screening by the other layers, in the continuum model, eV": 0.04}, {"line": "Si 2p", "layer": "amorphous SiO₂", "inner_atoms": 13, "of_which_a_hole_counts_in_the_mean": 3, "shift_eV": {"HSE06": 2.51, "r²SCAN": 2.57, "PBEsol": 2.38}, "Si 2p binding energy from the valence edge of 4H-SiC, eV": {"HSE06": 101.73, "r²SCAN": 102.15, "PBEsol": 102.16}, "standard_deviation_of_their_initial_state_shifts_in_PBEsol_eV": 0.21, "slope_of_the_layer's_initial_state_shifts_along_z_in_PBEsol_eV_per_nm": 0.25, "part of the line that is screening by the other layers, in the continuum model, eV": -0.19}, {"line": "O 1s", "layer": "amorphous SiO₂", "inner_atoms": 29, "of_which_a_hole_counts_in_the_mean": 3, "shift_eV": "the zero", "O 1s binding energy from the valence edge of 4H-SiC, eV": {"HSE06": 530.75, "r²SCAN": 531.24, "PBEsol": 531.48}, "standard_deviation_of_their_initial_state_shifts_in_PBEsol_eV": 0.14, "slope_of_the_layer's_initial_state_shifts_along_z_in_PBEsol_eV_per_nm": 0.25, "part of the line that is screening by the other layers, in the continuum model, eV": -0.17}], "the_same_atoms_in_the_clean_stack": [{"atom": "O228", "place": "1.7 Å into the amorphous SiO₂ from interface 2", "bonds_angstrom": {"Si209": 1.618, "Si196": 1.631}, "bond_angles_degrees": [141], "iao_charge": -0.9, "O 1s shift, eV": {"HSE06": -0.39, "r²SCAN": -0.38, "PBEsol": -0.39}, "parts_of_PBEsol's_shift_eV": {"initial_state": 0.21, "final_state": -0.6}}, {"atom": "Si196", "place": "1.2 Å into the amorphous SiO₂ from interface 2", "bonds_angstrom": {"O249": 1.622, "O228": 1.631, "O262": 1.633, "C10": 1.866}, "iao_charge": 1.67, "Si 2p shift, eV": {"HSE06": 1.82, "r²SCAN": 1.85, "PBEsol": 1.72}, "parts_of_PBEsol's_shift_eV": {"initial_state": 0.81, "final_state": 0.91}}], "with_the_defect": [{"charge": "+2", "net_spin_moment_mu_B": 0, "Fermi levels at which our DFT code's HSE06 has it lowest of the charges that stayed at the defect, in eV over the valence edge of 4H-SiC where that layer comes nearest, in a gap of 3.13 eV": [0.0, 0.72], "place": "1.9 Å into the amorphous SiO₂ from interface 2", "new_bonds_angstrom": {"Si195–C283": 1.9, "Si196–O271": 1.77, "O228–C283": 1.26, "O249–C283": 1.3}, "broken_bonds_angstrom": {"Si195–O249": 2.74, "Si196–O228": 2.93}, "atoms_with_a_hole": [{"atom": "C283", "which": "added", "place": "1.9 Å into the amorphous SiO₂ from interface 2", "bonds_angstrom": {"O228": 1.263, "O249": 1.298, "Si195": 1.901}, "bond_angles_degrees": [116, 118, 124], "iao_charge": 0.35, "size_check_eV": -0.09}, {"atom": "O228", "which": "bonded to the added C", "place": "1.9 Å into the amorphous SiO₂ from interface 2", "bonds_angstrom": {"C283": 1.263, "Si209": 1.767}, "bond_angles_degrees": [132], "iao_charge": -0.45, "size_check_eV": -0.08}, {"atom": "Si196", "which": "2.5 Å from the defect's centre", "place": "1.0 Å into the amorphous SiO₂ from interface 2", "bonds_angstrom": {"O262": 1.589, "O249": 1.674, "O271": 1.771, "C10": 1.869}, "iao_charge": 1.61, "Si 2p shift, eV": {"HSE06": 4.21}, "change_eV": {"HSE06": 2.39}, "size_check_eV": 0.0}], "near_atoms_angstrom": {"C283": [0.0, 0.0, 0.0], "O228": [-0.48, 1.17, -0.06], "O249": [1.28, -0.15, -0.17], "Si195": [-0.97, -1.54, 0.57], "Si196": [2.26, 0.72, 0.87], "O275": [-2.21, -1.47, -0.43], "Si209": [-1.95, 1.86, 0.64], "O255": [-0.06, -2.78, 0.16], "C10": [1.31, 0.85, 2.48], "C7": [-1.01, -1.36, 2.43], "Si23": [0.74, -0.87, 3.14], "H184": [2.07, -2.19, 1.54], "C8": [-1.83, 1.59, 2.46], "O262": [2.92, 1.87, 0.0], "O273": [-3.26, 1.28, -0.06], "Si26": [-0.08, 2.09, 3.11], "Si212": [-2.89, -1.53, -1.91]}, "PBEsol's initial-state changes of the near atoms' lines, with no hole, eV": {"O228 1s": 3.89, "O249 1s": 3.71, "Si195 2p": 1.06, "Si196 2p": 2.54, "O275 1s": 1.26, "Si209 2p": 1.81, "O255 1s": 1.53, "C10 1s": 1.88, "C7 1s": 1.13, "Si23 2p": 1.29, "C8 1s": 1.34, "O262 1s": 1.3, "O273 1s": 1.37, "Si26 2p": 1.34, "Si212 2p": 0.83}}, {"charge": "0", "net_spin_moment_mu_B": 0, "Fermi levels at which our DFT code's HSE06 has it lowest of the charges that stayed at the defect, in eV over the valence edge of 4H-SiC where that layer comes nearest, in a gap of 3.13 eV": [0.73, 3.04], "place": "2.2 Å into the amorphous SiO₂ from interface 2", "new_bonds_angstrom": {"Si196–C283": 1.9, "Si209–C283": 1.91, "O228–C283": 1.21}, "broken_bonds_angstrom": {"Si196–O228": 2.72, "Si209–O228": 2.72}, "atoms_with_a_hole": [{"atom": "C283", "which": "added", "place": "2.2 Å into the amorphous SiO₂ from interface 2", "bonds_angstrom": {"O228": 1.209, "Si196": 1.905, "Si209": 1.908}, "bond_angles_degrees": [120, 120, 120], "iao_charge": -0.16, "size_check_eV": 0.0}, {"atom": "O228", "which": "bonded to the added C", "place": "3.4 Å into the amorphous SiO₂ from interface 2", "bonds_angstrom": {"C283": 1.209}, "iao_charge": -0.36, "O 1s shift, eV": {"HSE06": -0.84}, "change_eV": {"HSE06": -0.45}, "size_check_eV": -0.01}, {"atom": "Si196", "which": "bonded to the added C", "place": "1.2 Å into the amorphous SiO₂ from interface 2", "bonds_angstrom": {"O262": 1.636, "O249": 1.642, "C10": 1.881, "C283": 1.905}, "iao_charge": 1.45, "Si 2p shift, eV": {"HSE06": 1.19, "r²SCAN": 1.18, "PBEsol": 1.1}, "parts_of_PBEsol's_shift_eV": {"initial_state": 0.51, "final_state": 0.59}, "change_eV": {"HSE06": -0.63, "r²SCAN": -0.67, "PBEsol": -0.62}, "parts_of_PBEsol's_change_eV": {"initial_state": -0.3, "final_state": -0.32}, "size_check_eV": -0.02}], "near_atoms_angstrom": {"C283": [0.0, 0.0, 0.0], "O228": [0.03, 0.03, -1.21], "Si196": [1.53, -0.59, 0.97], "Si209": [-1.63, 0.37, 0.92], "O249": [1.14, -2.12, 0.54], "O237": [-1.54, 1.95, 0.54], "O275": [-1.41, -2.59, -0.28], "O262": [2.93, 0.09, 0.47], "H186": [0.56, 2.35, 1.85], "O273": [-3.03, -0.15, 0.3], "Si195": [-0.26, -2.95, 0.81], "O252": [0.57, 2.69, -1.61], "C8": [-1.56, 0.11, 2.78], "C10": [1.45, -0.62, 2.85], "O233": [2.25, 2.47, 0.41], "Si26": [0.16, 0.59, 3.47], "O231": [-2.9, -1.38, -2.01]}, "PBEsol's initial-state changes of the near atoms' lines, with no hole, eV": {"O228 1s": 0.05, "Si196 2p": -0.3, "Si209 2p": -0.44, "O249 1s": 0.3, "O237 1s": 0.12, "O275 1s": 0.1, "O262 1s": 0.0, "O273 1s": 0.0, "Si195 2p": 0.08, "O252 1s": -0.07, "C8 1s": 0.1, "C10 1s": 0.13, "O233 1s": 0.1, "Si26 2p": 0.09, "O231 1s": 0.01}}, {"charge": "−1", "net_spin_moment_mu_B": 1, "hirshfeld_spins_in_dft's_HSE06": {"O228": 0.16, "C283": 0.56}, "Fermi levels at which our DFT code's HSE06 has it lowest of the charges that stayed at the defect, in eV over the valence edge of 4H-SiC where that layer comes nearest, in a gap of 3.13 eV": [3.05, 3.13], "place": "1.8 Å into the amorphous SiO₂ from interface 2", "new_bonds_angstrom": {"Si195–C283": 1.94, "Si209–C283": 1.79, "O228–C283": 1.39}, "broken_bonds_angstrom": {"Si209–O228": 2.5}, "atoms_with_a_hole": [{"atom": "C283", "which": "added", "place": "1.8 Å into the amorphous SiO₂ from interface 2", "bonds_angstrom": {"O228": 1.388, "Si209": 1.794, "Si195": 1.941}, "bond_angles_degrees": [103, 119, 130], "iao_charge": -0.48, "size_check_eV": 0.04}, {"atom": "O228", "which": "bonded to the added C", "place": "2.0 Å into the amorphous SiO₂ from interface 2", "bonds_angstrom": {"C283": 1.388, "Si196": 1.638}, "bond_angles_degrees": [104], "iao_charge": -0.59, "O 1s shift, eV": {"HSE06": -1.11, "r²SCAN": -1.14, "PBEsol": -0.98}, "parts_of_PBEsol's_shift_eV": {"initial_state": -0.09, "final_state": -0.89}, "change_eV": {"HSE06": -0.72, "r²SCAN": -0.76, "PBEsol": -0.6}, "parts_of_PBEsol's_change_eV": {"initial_state": -0.3, "final_state": -0.3}, "size_check_eV": 0.04}, {"atom": "Si196", "which": "2.4 Å from the defect's centre", "place": "1.2 Å into the amorphous SiO₂ from interface 2", "bonds_angstrom": {"O249": 1.611, "O262": 1.637, "O228": 1.638, "C10": 1.903}, "iao_charge": 1.65, "Si 2p shift, eV": {"HSE06": 0.65, "r²SCAN": 0.69, "PBEsol": 0.65}, "parts_of_PBEsol's_shift_eV": {"initial_state": -0.16, "final_state": 0.81}, "change_eV": {"HSE06": -1.17, "r²SCAN": -1.16, "PBEsol": -1.08}, "parts_of_PBEsol's_change_eV": {"initial_state": -0.97, "final_state": -0.11}, "size_check_eV": -0.05}], "near_atoms_angstrom": {"C283": [0.0, 0.0, 0.0], "O228": [1.08, 0.86, -0.14], "Si209": [-1.28, 1.08, 0.63], "Si195": [0.33, -1.88, 0.36], "Si196": [2.3, 0.09, 0.64], "O249": [2.05, -1.45, 0.22], "O275": [-0.97, -2.24, -0.66], "O237": [-1.05, 2.65, 0.21], "O273": [-2.78, 0.72, 0.1], "C8": [-1.08, 0.92, 2.51], "C7": [-0.12, -2.03, 2.38], "C10": [2.02, 0.17, 2.52], "O231": [-2.41, -0.62, -2.19], "Si212": [-1.87, -2.14, -1.94], "Si20": [-1.44, -0.86, 3.03], "Si26": [0.68, 1.38, 3.11], "O255": [0.81, -3.48, 0.22]}, "PBEsol's initial-state changes of the near atoms' lines, with no hole, eV": {"O228 1s": -0.3, "Si209 2p": -1.26, "Si195 2p": -1.02, "Si196 2p": -0.97, "O249 1s": -1.29, "O275 1s": -1.49, "O237 1s": -0.46, "O273 1s": -0.62, "C8 1s": -0.58, "C7 1s": -0.96, "C10 1s": -0.41, "O231 1s": -0.52, "Si212 2p": -0.93, "Si20 2p": -0.63, "Si26 2p": -0.32, "O255 1s": -1.27}}], "agreement_of_the_functionals_on_the_changes": {"margin": 0.1, "all methods": {"on_each_atom's_sign": {"agree": 3, "disagree": 0}, "on_each_pair's_order": {"agree": 2, "disagree": 0, "too_close_to_tell": 1}}, "r²SCAN against HSE06": {"on_each_atom's_sign": {"agree": 3, "disagree": 0}, "on_each_pair's_order": {"agree": 2, "disagree": 0, "too_close_to_tell": 1}, "mean_difference": -0.0233, "mean_absolute_difference_as_percent_of_the_mean_size": 3.6, "mean_absolute_difference_in_changes_between_atoms_as_percent_of_their_mean_size": 9.3}, "PBEsol against HSE06": {"on_each_atom's_sign": {"agree": 3, "disagree": 0}, "on_each_pair's_order": {"agree": 2, "disagree": 0, "too_close_to_tell": 1}, "mean_difference": 0.0733, "mean_absolute_difference_as_percent_of_the_mean_size": 8.7, "mean_absolute_difference_in_changes_between_atoms_as_percent_of_their_mean_size": 20.4}}, "median minutes for one hole on 32 CPUs, with each functional starting from the last one's orbitals": {"PBEsol": 3.5, "r²SCAN": 4.7, "HSE06": 18.4}, "run_times": ["single points of the ground state in VASP, in PBEsol, then r²SCAN, then HSE06, 4 runs (282 to 283 atoms): 1,246 to 4,093 s each on 32 vCPUs (AMD EPYC, Intel Xeon).", "single points with a core hole in VASP, in PBEsol, then r²SCAN, then HSE06, 16 runs (282 to 283 atoms): 1,080 to 5,142 s each on 32 vCPUs (AMD EPYC, Intel Xeon).", "single points with a core hole in VASP, in PBEsol, then r²SCAN, 4 runs (283 atoms): 873 to 1,786 s each on 32 vCPUs (AMD EPYC, Intel Xeon)."]}